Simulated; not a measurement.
{"formula": "Sc5TiN6", "space_group": "C2/m", "property": "surface energy and work function", "of": {"face": "(0 1 0)", "termination": "Sc2N2, with ScTiN2 at 1.55 Å beneath it as cut"}, "method": {"name": "r²SCAN on a slab", "program": "dft", "known_error": "In our r²SCAN tests, work functions were 0.2 eV too low on average and up to 0.7 (37 faces of 16 crystals), and five elements' mean surface energies within 21% of measurement; compounds' are untested."}, "notes": ["The surface stress is rough: in our test on one face of a metal, it went from 0.8 to 1.9 N/m with the mesh and the thickness.", "The cut breaks 35.8 Sc–Sc (3.14 to 3.15 Å), 28.7 Sc–N (2.23 to 2.29 Å) and 7.2 Sc–Ti (3.14 Å) bonds per nm², for the two new faces together.", "The slab is bare and stoichiometric. A learned potential (PET-OMat) chose its cut and starting positions, from which r²SCAN relaxed it. A reconstruction may have been missed, and no other thickness was tried."], "values": {"surface_energy_J_per_m2": 2.79, "work_function_eV": 2.1, "tensile_surface_stress_averaged_over_directions_N_per_m": 0.7, "outer_atoms_move_out_from_slab_middle_A": {"N": -0.1, "Sc": -0.11}}, "structure": {"cell": {"a": 5.443, "b": 9.426, "c": 5.442, "beta": 109.5}, "sites": [["Sc", "2a", 0, 0, 0], ["Sc", "4g", 0, 0.3338, 0], ["Sc", "4h", 0, 0.1666, 0.5], ["Ti", "2d", 0, 0.5, 0.5], ["N", "4i", 0.2579, 0, 0.7439], ["N", "8j", 0.2431, 0.3382, 0.7441]], "relaxed_in": "r²SCAN", "starting_structure": "a calculated one from the Alexandria database", "slab": {"atoms": 36, "thickness_A": 14.1, "surface_cell": {"a": 5.44, "b": 5.44, "gamma": 70.5}}}, "ground_state": {"method": "r²SCAN", "program": "dft", "energy_above_hull_meV_per_atom": 0, "magnetic_order": "none"}, "run_times": {"this_property": ["The learned potential PET-OMat, first guess at the structure, which DFT may not use (12 atoms): 7 s on 4 vCPUs (AMD EPYC).", "The learned potential PET-OMat, screening and relaxations of candidate slabs, 3 runs (at most 112 atoms): from 23 s (1 face) to 5.8 min (17 faces) on 16 vCPUs, summing to 6.9 min.", "r²SCAN relaxation in a fixed cell, 3 runs (cell with vacuum, 5 steps): from 36 s (36 atoms, 49 k-points) to 51 s (60 atoms, 30 k-points) on 16 vCPUs (AMD EPYC), summing to 2.2 min.", "r²SCAN single point, 6 runs: from 28 s (12 atoms, 1,400 k-points) to 56 s (60 atoms, 56 k-points, cell with vacuum) on 16 vCPUs (AMD EPYC), summing to 4.2 min.", "Together these used 3.6 vCPU-hours.", "These runs were for 3 cuts of its faces together."]}}